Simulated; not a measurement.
{"formula": "LiPuOTe", "space_group": "P4/nmm", "property": "magnetic ordering temperature, exchange couplings and magnons", "method": {"name": "r²SCAN linear response, with a classical Monte Carlo", "program": "The DFT code and UppASD 6.0.2", "known_error": "Our tests had too few crystals with such spins to give its error."}, "notes": ["These values belong to the calculated collinear order, which may well not be the real one, and another order would have others.", "The spins are turned slightly, with all the electrons free to relax, and the energy is mapped on E = −Σ J e·e over pairs of unit vectors, so a positive J favours parallel spins.", "The response is on a k-mesh of 54 points, with 332 empty bands and a smearing of 0.05 eV.", "The Curie–Weiss temperature is much rougher than an ordering temperature, and can have the wrong sign where couplings compete.", "With the same couplings, quantum spins S would have mean-field and Curie–Weiss temperatures (S + 1)/S times as large as these classical ones.", "The remaining notes are on the crystal's structure and ground state.", "A partly filled 5f shell has several states in r²SCAN, and a calculation can end in one that is up to 0.1 eV per atom above the lowest, with another gap and another ranking of the magnetic orders.", "r²SCAN puts the filled 5f levels of plutonium too high and the empty ones too low, so the real gap may be much wider than r²SCAN's.", "r²SCAN can choose the wrong magnetic order, or give one to a crystal that really has none."], "caution": "Some of these results are doubtful; see the notes after them.", "structure": {"origin_choice": 2, "cell": {"a": 4.123, "c": 9.617}, "sites": [["Li", "2a", 0.75, 0.25, 0], ["Pu", "2c", 0.25, 0.25, 0.3808], ["O", "2b", 0.75, 0.25, 0.5], ["Te", "2c", 0.25, 0.25, 0.8133]], "relaxed_in": "r²SCAN", "starting_structure": "a calculated one from the Alexandria database"}, "values": {"curie_temperature_K": null}, "ground_state": {"method": "r²SCAN", "program": "dft", "energy_above_hull_meV_per_atom": 26, "magnetic_order": "ferromagnetic", "kind_of_order_is_decided_in_this_method": false}, "notes_on_the_results": {"notes": ["Because of the f moments of Pu, none of the figures below is given as a value.", "In this calculation it is an insulator, with a gap of 0.14 eV. That is judged on a k-mesh, between whose points so narrow a gap may close. Its spins are Pu 5.01 μB, with what they induce around them. Spin–orbit coupling is left out, and the functional describes the f moments of Pu badly, so what follows may be far from the truth.", "The chief couplings in meV, each with the first atom's number of such neighbours: Pu–Pu +6.54 (1 at 3.71 Å), +4.54 (2 at 3.71 Å), −3.91 (1 at 3.71 Å), +2.09 (4 at 4.12 Å), +0.94 (2 at 5.83 Å), +0.48 (2 at 5.83 Å), +0.07 (6 at 9.80 Å), −0.03 (2 at 9.80 Å).", "All of one atom's couplings add up to: Pu +23.5 meV. The model fades them out between 7 and 14 Å, and each sum is of the faded ones, though the chief couplings are given whole. Pairs that the crystal's symmetry relates have different couplings in this order, which no Heisenberg model on a rigid lattice would give. The couplings are therefore averaged for all but the magnons, and then add up to: Pu +23.5 meV.", "In the model this order is stable against every small turn, so no spiral, canting or other order lies lower.", "In a classical Monte Carlo (UppASD) it orders at 52 K, against 91 K in mean field. In one direction its order has next to no stiffness, since its layers or chains are hardly coupled or since couplings cancel, and a lone layer or chain of such spins never quite orders. So the Monte Carlo's figure is only an estimate: the temperature at which the order spreads across the finite sample that was simulated, or across one of its layers. Whether and where the real crystal orders would depend on its anisotropy and on quantum fluctuations, which are left out. The Curie–Weiss temperature is +91 K for these classical spins.", "Magnons, by UppASD's linear spin-wave theory without anisotropy: their band is 17 meV wide, and the stiffness D of ħω = Dq² is 9.7 meV Å², the geometric mean of three principal values that run from 1.4 to 41. That is an exchange stiffness A of 0.24 pJ/m.", "In our tests this response put near neighbours' couplings up to about 4 meV too far in favour of the order that it started from. With couplings as weak as these, that can decide whether the order is stable, and raise its temperature and its magnons' energies and speeds.", "The remaining notes are on the crystal's structure and ground state.", "The ground state's moments on plutonium are the spins alone, without the orbital moments that spin–orbit coupling brings. The real moments on plutonium, and their order, may be quite different, or they may vanish.", "The magnetic order is undecided, since an order that lay near or below parallel spins in rougher runs has no final run on this structure.", "The ground state's band edges weren't searched for again with spin–orbit coupling, so its gap with that may be too wide."]}, "run_times": {"this_property": ["r²SCAN single point (32 atoms, 45 k-points, spin-polarised, light settings): 78 s on 16 vCPUs (AMD EPYC).", "r²SCAN single point with exchange couplings (32 atoms, 54 k-points, spin-polarised): 52 min on 16 vCPUs (Intel Xeon).", "UppASD, classical Heisenberg Monte Carlo temperature scan with the model's ground state and spin waves (8 spins and 584 couplings per cell, supercells of some thousands of spins): 32 s on 16 vCPUs (AMD EPYC).", "Together these used 14 vCPU-hours."]}}